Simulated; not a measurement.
{"material": "amorphous Sc₀.₆Zr₀.₄O₁.₂₄N₀.₃₁ on GaN", "family": "amorphous insulators on GaN and silicon carbide", "design": {"channel": "GaN", "host": "Sc", "guest": "Zr", "share": 0.4, "nitrogen": 0.2}, "what": "one cell of amorphous Sc₀.₆Zr₀.₄O₁.₂₄N₀.₃₁", "formula": "Sc25Zr17N13O52", "method": "Quenched from the melt with the learned potential PET-MAD, which also gave the vibrations, and relaxed with its cell in r²SCAN (our DFT code). The gap with vibrations is from one snapshot, so its difference from the gap at rest is noisy. A gap is at Γ. It passes over one filled level for every 20 anions, and up to as many empty ones that are spread over fewer than ten atoms. The optical permittivity is from r²SCAN in VASP.", "check_against_measurements": {"summary": "Barriers for holes were compared with 18 photoemission values from three groups, mostly of simple oxides on GaN. A change of insulator within one group's values was 0.63 eV off, against 1.03 eV for predicting no change, but among the metal oxides alone it was hardly better than predicting no change. Barriers for electrons failed the same check (1.6 eV off, no better than no change), and oxynitrides, the interface's own dipole and the other properties are unchecked.", "properties": {"barrier for holes": {"bar": "missed, with an error in a change of 0.63 eV, where 0.5 was allowed and predicting no change gives 1.03", "least_change_taken_as_resolved": "0.65 eV"}}, "failed": {"barrier for electrons": "an error in a change of 1.63 eV, against a bar of 0.50 and 1.60 for predicting no change"}}, "known_limit": "Against 12 measured cases on GaN and SiC, ten of this method's conduction edges were within about 0.8 eV, as often high as low. MgO's was about 3 eV too low, and that of an oxide of Al and Ti 1.5 eV too high. So a change in the barrier for electrons between insulators was no better than predicting none.", "caveats": ["By our own rule, a cell is partly crystallised if its cations' strongest Bragg peak is over half a perfect crystal's. Glassy ones have 0.15 to 0.4 of it, and some lie between.", "The hybrid's gaps of these glasses can miss those of real films by about 2 eV either way. Silica's is 9.9 eV against a measured 8.9 (Afanas'ev and Stesmans, 2000), and MgO's barriers on GaN are 2.3 eV for holes and 0.1 for electrons, against a measured 1.2 and 2.8 (Supardan and colleagues, 2019)."], "quench_ps": 13.8, "partly_crystallised": false, "density_g_cm3": 4.42, "optical_permittivity_zz": 4.992, "gap_ev": {"r2scan": 3.222, "hse06": 4.118, "dielectric_dependent_pbe0": 4.46, "dielectric_dependent_pbe0_with_vibrations": 4.04}, "cations": {"Sc": {"anions_around": 5.8, "median_bond_angstrom": 2.117}, "Zr": {"anions_around": 6.294, "median_bond_angstrom": 2.151}}, "largest_force_left_ev_angstrom": 0.023, "structure_from_learned_potential": {"lattice_angstrom": [[11.138, 0.0, 0.0], [0.0, 11.138, 0.0], [0.0, 0.0, 11.138]], "sites_fractional": [["O", 0.6656, 0.1169, 0.5766], ["O", 0.119, 0.968, 0.7173], ["O", 0.0084, 0.1743, 0.6711], ["O", 0.2087, 0.5355, 0.08], ["O", 0.9983, 0.4652, 0.0188], ["O", 0.9972, 0.0132, 0.4913], ["Zr", 0.272, 0.8562, 0.3308], ["Zr", 0.8371, 0.6294, 0.6204], ["Sc", 0.1635, 0.0927, 0.5559], ["O", 0.9552, 0.7474, 0.7503], ["Sc", 0.6545, 0.327, 0.1282], ["O", 0.4731, 0.1486, 0.3468], ["N", 0.5388, 0.6426, 0.9358], ["Zr", 0.1649, 0.4159, 0.9317], ["Zr", 0.8043, 0.8771, 0.8063], ["O", 0.6274, 0.9196, 0.8566], ["Sc", 0.584, 0.6548, 0.117], ["Zr", 0.4931, 0.0887, 0.5235], ["O", 0.813, 0.6247, 0.9959], ["O", 0.3895, 0.7321, 0.4253], ["Sc", 0.4737, 0.0079, 0.8105], ["Sc", 0.342, 0.4114, 0.1397], ["Sc", 0.55, 0.7586, 0.7972], ["O", 0.9729, 0.6606, 0.2112], ["N", 0.6633, 0.7202, 0.2828], ["N", 0.1453, 0.9078, 0.1975], ["Sc", 0.8408, 0.7539, 0.3126], ["O", 0.7971, 0.2173, 0.7612], ["O", 0.4136, 0.9409, 0.4476], ["N", 0.8481, 0.5267, 0.3401], ["Sc", 0.3971, 0.2341, 0.9526], ["O", 0.3525, 0.4207, 0.9441], ["O", 0.1953, 0.5165, 0.4648], ["O", 0.8464, 0.331, 0.1669], ["Zr", 0.0971, 0.1176, 0.8346], ["N", 0.9859, 0.5104, 0.5781], ["Sc", 0.8434, 0.3405, 0.3674], ["N", 0.9738, 0.1085, 0.1588], ["O", 0.6376, 0.9884, 0.2887], ["Sc", 0.294, 0.9352, 0.0645], ["N", 0.4123, 0.907, 0.2095], ["O", 0.6776, 0.5069, 0.1505], ["O", 0.0265, 0.7689, 0.9867], ["Zr", 0.0082, 0.9422, 0.0577], ["Sc", 0.5057, 0.0746, 0.1834], ["Sc", 0.9622, 0.6196, 0.8929], ["Sc", 0.3627, 0.6102, 0.9808], ["O", 0.8825, 0.9088, 0.2297], ["O", 0.6881, 0.1406, 0.0991], ["O", 0.8365, 0.3083, 0.5476], ["Zr", 0.02, 0.8574, 0.596], ["O", 0.1988, 0.2737, 0.5689], ["Sc", 0.1374, 0.6953, 0.1281], ["Zr", 0.1697, 0.5457, 0.6557], ["O", 0.4935, 0.195, 0.804], ["O", 0.3322, 0.4659, 0.6738], ["O", 0.198, 0.2944, 0.079], ["O", 0.4554, 0.6881, 0.6573], ["N", 0.4861, 0.2839, 0.5613], ["O", 0.2691, 0.7672, 0.0061], ["O", 0.6615, 0.346, 0.3249], ["O", 0.3259, 0.3807, 0.3143], ["Sc", 0.6627, 0.5468, 0.356], ["Sc", 0.8092, 0.1921, 0.9365], ["O", 0.0365, 0.3698, 0.3044], ["O", 0.5122, 0.9313, 0.6488], ["O", 0.3359, 0.0875, 0.632], ["O", 0.242, 0.2275, 0.8435], ["Zr", 0.5065, 0.5169, 0.6122], ["O", 0.1873, 0.7341, 0.654], ["Sc", 0.6286, 0.2688, 0.6943], ["Zr", 0.359, 0.8361, 0.5995], ["O", 0.1608, 0.5996, 0.8508], ["O", 0.494, 0.5047, 0.4261], ["Zr", 0.0251, 0.5791, 0.3988], ["O", 0.3549, 0.8623, 0.7994], ["N", 0.6103, 0.4438, 0.7328], ["O", 0.8472, 0.1459, 0.3779], ["Zr", 0.9341, 0.3597, 0.6921], ["Zr", 0.7894, 0.0653, 0.2311], ["O", 0.6862, 0.5878, 0.5364], ["N", 0.1477, 0.9881, 0.9523], ["Sc", 0.1826, 0.3251, 0.4032], ["O", 0.7212, 0.7116, 0.7581], ["Sc", 0.3401, 0.2763, 0.6762], ["O", 0.1659, 0.1438, 0.3734], ["O", 0.8563, 0.5075, 0.779], ["O", 0.4176, 0.0594, 0.0003], ["O", 0.1913, 0.6846, 0.3031], ["O", 0.0978, 0.403, 0.7617], ["Sc", 0.0472, 0.0292, 0.3141], ["Sc", 0.491, 0.3231, 0.3827], ["Zr", 0.0231, 0.2771, 0.132], ["Sc", 0.5364, 0.8438, 0.3353], ["O", 0.4749, 0.2762, 0.119], ["Sc", 0.6865, 0.5195, 0.8788], ["N", 0.8484, 0.9412, 0.6523], ["Zr", 0.8501, 0.1101, 0.5737], ["O", 0.88, 0.0023, 0.927], ["O", 0.1922, 0.9029, 0.4916], ["O", 0.7117, 0.3479, 0.9585], ["Zr", 0.8641, 0.5231, 0.141], ["Sc", 0.1773, 0.8123, 0.8416], ["O", 0.9902, 0.238, 0.9359], ["Sc", 0.3419, 0.5773, 0.3458], ["N", 0.9381, 0.7311, 0.4772], ["N", 0.425, 0.5786, 0.1676]]}, "structure_after_r2scan": {"lattice_angstrom": [[11.11, 0.044, 0.145], [0.044, 11.186, -0.086], [0.145, -0.086, 11.154]], "sites_fractional": [["O", 0.6659, 0.1183, 0.5751], ["O", 0.1193, 0.9663, 0.7186], ["O", 0.0132, 0.1743, 0.6744], ["O", 0.2088, 0.5374, 0.0787], ["O", 0.9995, 0.4663, 0.016], ["O", 0.9975, 0.0116, 0.4949], ["Zr", 0.27, 0.8582, 0.3314], ["Zr", 0.8359, 0.6282, 0.6214], ["Sc", 0.1622, 0.0956, 0.5559], ["O", 0.9547, 0.7476, 0.7523], ["Sc", 0.6523, 0.3272, 0.1291], ["O", 0.4693, 0.1507, 0.3473], ["N", 0.5425, 0.642, 0.9366], ["Zr", 0.1667, 0.4204, 0.929], ["Zr", 0.8036, 0.8755, 0.8113], ["O", 0.6233, 0.9176, 0.8562], ["Sc", 0.5871, 0.6527, 0.1179], ["Zr", 0.4927, 0.0902, 0.5233], ["O", 0.8115, 0.6237, 0.9991], ["O", 0.3905, 0.7355, 0.422], ["Sc", 0.4728, 0.0067, 0.8116], ["Sc", 0.3399, 0.4117, 0.1392], ["Sc", 0.5493, 0.7561, 0.7973], ["O", 0.9733, 0.6593, 0.2133], ["N", 0.665, 0.72, 0.2817], ["N", 0.1443, 0.907, 0.1984], ["Sc", 0.8419, 0.7557, 0.3145], ["O", 0.7969, 0.2167, 0.7583], ["O", 0.4141, 0.9431, 0.4467], ["N", 0.8488, 0.5224, 0.3403], ["Sc", 0.3906, 0.2327, 0.9539], ["O", 0.3552, 0.4204, 0.9413], ["O", 0.1953, 0.5178, 0.462], ["O", 0.8473, 0.3323, 0.1642], ["Zr", 0.0976, 0.1148, 0.8358], ["N", 0.9869, 0.5098, 0.5764], ["Sc", 0.8441, 0.3369, 0.3656], ["N", 0.9748, 0.1085, 0.1592], ["O", 0.6343, 0.9901, 0.2854], ["Sc", 0.2946, 0.9329, 0.0634], ["N", 0.4123, 0.9057, 0.2074], ["O", 0.6777, 0.505, 0.1548], ["O", 0.0271, 0.768, 0.9887], ["Zr", 0.0075, 0.9416, 0.0593], ["Sc", 0.5043, 0.0769, 0.1823], ["Sc", 0.9623, 0.6204, 0.8933], ["Sc", 0.3661, 0.608, 0.9839], ["O", 0.8816, 0.9084, 0.2302], ["O", 0.6886, 0.1422, 0.0999], ["O", 0.8495, 0.3044, 0.544], ["Zr", 0.0212, 0.8576, 0.5988], ["O", 0.1981, 0.2783, 0.5662], ["Sc", 0.1371, 0.6986, 0.1294], ["Zr", 0.1685, 0.5472, 0.6537], ["O", 0.4907, 0.1925, 0.8051], ["O", 0.3312, 0.4695, 0.6731], ["O", 0.1995, 0.2958, 0.0742], ["O", 0.4595, 0.6886, 0.654], ["N", 0.4879, 0.2889, 0.5643], ["O", 0.2709, 0.765, 0.0039], ["O", 0.6621, 0.3435, 0.3247], ["O", 0.3273, 0.382, 0.3134], ["Sc", 0.6636, 0.5474, 0.3576], ["Sc", 0.807, 0.19, 0.9343], ["O", 0.0375, 0.3646, 0.3013], ["O", 0.5104, 0.9365, 0.6449], ["O", 0.333, 0.0951, 0.6293], ["O", 0.2389, 0.2292, 0.8424], ["Zr", 0.5078, 0.5134, 0.6129], ["O", 0.1892, 0.7338, 0.654], ["Sc", 0.6254, 0.2678, 0.6988], ["Zr", 0.3614, 0.8354, 0.5973], ["O", 0.1575, 0.6009, 0.8494], ["O", 0.4932, 0.5064, 0.4267], ["Zr", 0.0247, 0.5782, 0.3982], ["O", 0.3558, 0.8631, 0.7983], ["N", 0.6132, 0.4438, 0.7323], ["O", 0.8488, 0.1388, 0.3779], ["Zr", 0.9378, 0.36, 0.69], ["Zr", 0.7883, 0.0652, 0.2301], ["O", 0.6871, 0.5864, 0.5369], ["N", 0.149, 0.9855, 0.9521], ["Sc", 0.1822, 0.3241, 0.4003], ["O", 0.7215, 0.7123, 0.757], ["Sc", 0.3348, 0.2804, 0.6765], ["O", 0.165, 0.1418, 0.3747], ["O", 0.8572, 0.5081, 0.7795], ["O", 0.4156, 0.0595, 0.002], ["O", 0.1936, 0.687, 0.3019], ["O", 0.0982, 0.4058, 0.7602], ["Sc", 0.0419, 0.033, 0.3161], ["Sc", 0.4903, 0.3245, 0.3849], ["Zr", 0.0234, 0.2754, 0.1283], ["Sc", 0.5348, 0.8461, 0.3317], ["O", 0.473, 0.2761, 0.1168], ["Sc", 0.6877, 0.5155, 0.8789], ["N", 0.8509, 0.9441, 0.6606], ["Zr", 0.8501, 0.1101, 0.5776], ["O", 0.8757, 0.0002, 0.9343], ["O", 0.1942, 0.9029, 0.4959], ["O", 0.7105, 0.347, 0.9584], ["Zr", 0.8642, 0.5221, 0.1414], ["Sc", 0.1783, 0.8109, 0.8425], ["O", 0.986, 0.2343, 0.9365], ["Sc", 0.3426, 0.579, 0.3467], ["N", 0.9368, 0.7301, 0.4796], ["N", 0.425, 0.5768, 0.1656]]}, "run_times": ["r²SCAN and HSE06 on the channel's crystal in our DFT code (4 atoms): 11 s on 16 vCPUs (Intel Xeon).", "melt, quench and vibrations of the glass with PET-MAD, 6 runs (107 atoms): 2,643 to 2,856 s each on 4 vCPUs (AMD EPYC).", "r²SCAN relaxation of the glass in our DFT code, 6 runs (107 atoms): 158 to 293 s each on 16 vCPUs (Intel Xeon).", "levels of the glass in our DFT code, once with HSE06 and twice with dielectric-dependent PBE0, 6 runs (107 atoms): 425 to 522 s each on 16 vCPUs (Intel Xeon).", "melt and quench of the insulator on the channel with PET-MAD, 10 runs (291 atoms): 739 to 2,515 s each on 16 vCPUs (AMD EPYC, Intel Xeon).", "r²SCAN relaxation of the stack in our DFT code, 10 runs (381 atoms): 373 to 883 s each on 16 vCPUs (Intel Xeon)."]}